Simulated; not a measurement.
{"formula": "Ba2NCl", "space_group": "R-3m", "property": "electric field gradients and quadrupole couplings", "method": {"name": "r²SCAN+rVV10", "program": "dft", "known_error": "In our tests on 74 crystals, 83 quadrupole couplings of various elements lay typically 10% from the measured ones, and within 25% four times in five, though small ones can be far off."}, "notes": ["The gradients are for atoms at rest. Vzz is the tensor's principal value of largest size. A coupling is the size of eQVzz/h, for the isotope's tabulated quadrupole moment Q (Stone, IAEA, INDC(NDS)-0833, 2021).", "The remaining notes are on the crystal's structure and ground state.", "The gap in r²SCAN+rVV10 is typically 20 to 30% too narrow, by our tests."], "values": {"sites": {"Ba": {"Vzz_1e21_V_per_m2": -0.43, "asymmetry": 0.0, "isotope": "137Ba", "quadrupole_coupling_size_MHz": 2.44, "highest_NQR_line_MHz": 1.22}, "N": {"Vzz_1e21_V_per_m2": 0.89, "asymmetry": 0.0, "isotope": "14N", "quadrupole_coupling_size_MHz": 0.442, "highest_NQR_line_MHz": 0.332}, "Cl": {"Vzz_1e21_V_per_m2": 1.15, "asymmetry": 0.0, "Vzz_axis": "along c", "isotope": "35Cl", "quadrupole_coupling_size_MHz": 2.27, "highest_NQR_line_MHz": 1.13}}}, "structure": {"cell": {"a": 4.075, "c": 22.747}, "sites": [["Ba", "6c", 0, 0, 0.2686], ["N", "3a", 0, 0, 0], ["Cl", "3b", 0, 0, 0.5]], "relaxed_in": "r²SCAN+rVV10", "starting_structure": "a calculated one from the Materials Project"}, "ground_state": {"method": "r²SCAN+rVV10", "program": "dft", "energy_above_hull_meV_per_atom": 0, "magnetic_order": "none"}, "notes_on_the_results": {"notes": ["By Löwdin's projections, Cl's p orbital along the axis of Vzz holds 1.80 electrons, and the two across it 1.83 each on average. These counts move charge from anions to cations, so they compare only between sites with like neighbours, and to about 0.03 electron. In our tests an imbalance of under 0.2 electron followed the gradient poorly."]}, "run_times": {"this_property": ["r²SCAN+rVV10 single point with electric field gradients (4 atoms, 392 k-points): 8 s on 4 vCPUs (AMD EPYC).", "r²SCAN+rVV10 single point (4 atoms, 392 k-points): 8 s on 4 vCPUs (AMD EPYC).", "Together these used 64 vCPU-seconds."]}}